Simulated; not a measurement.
{"formula": "AcO(NO3)", "space_group": "Pmmn", "property": "band gap", "method": {"name": "HSE06, without phonons or spin–orbit coupling, but for the values that name the coupling", "program": "dft", "known_error": "In our tests on crystals other than halides to which it gave 4 to 6 eV, HSE06 missed 14 measured band gaps by 0.4 eV on average, nearly always too narrow, and 28 edges of absorption by as much, either way."}, "notes": ["The change that spin–orbit coupling makes to the gap is from HSE06 made self-consistent with it.", "Coordinates of k are in the reciprocal axes of the conventional cell."], "structure": {"origin_choice": 2, "cell": {"a": 4.211, "b": 4.837, "c": 8.225}, "sites": [["Ac", "2a", 0.25, 0.25, 0.136], ["N", "2a", 0.25, 0.25, 0.6274], ["O", "2a", 0.25, 0.25, 0.4783], ["O", "2b", 0.25, 0.75, 0.0267], ["O", "4e", 0.25, 0.0269, 0.706]], "relaxed_in": "r²SCAN", "starting_structure": "a calculated one, made by putting other elements into a structure from the Materials Project or the Crystallography Open Database and relaxing it with the learned potential PET-OMat"}, "values": {"band_gap_eV": 4.02, "gap_type": "indirect", "valence_top_at": "zone-boundary point k = (0, 0, 0.5)", "conduction_bottom_at": "Γ", "least_direct_gap_eV": 4.05, "least_direct_gap_at": "zone-boundary point k = (0, 0, 0.5)", "band_gap_with_spin_orbit_eV": 3.99, "gap_type_with_spin_orbit": "indirect, but nearly direct", "least_direct_gap_with_spin_orbit_eV": 4.02}, "ground_state": {"method": "r²SCAN", "program": "dft", "energy_above_hull_meV_per_atom": 0, "band_gap_eV": 2.85, "band_gap_with_spin_orbit_eV": 2.84, "magnetic_order": "none"}, "run_times": {"this_property": ["HSE06 single point with band energies (12 atoms, 64 k-points, bands at 1 k-point): 17 s on 16 vCPUs (AMD EPYC).", "HSE06 single point (12 atoms, 24 k-points): 11 s on 16 vCPUs (Intel Xeon).", "HSE06+SOC single point (12 atoms, 24 k-points): 4.9 min on 16 vCPUs (Intel Xeon).", "Together these used 86 vCPU-minutes."]}}